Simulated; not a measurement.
{"property": "capture of carriers at a defect's level", "host": "4H-SiC", "formula": "SiC", "space_group": "P6_3mc", "defect": "As on a site of Si next to Cl on a site of C", "symbol": "As_Si–Cl_C", "level": "(0/-1)", "lies_on": "the hexagonal site of C and the hexagonal site of Si", "series": ["Capture at the levels of As_Si–Cl_C in 4H-SiC", "Capture at the (0/-1) level of As_Si in 4H-SiC, alone and with a neighbouring defect", "Capture at the (0/-1) level of Cl_C in 4H-SiC, alone and with a neighbouring defect"], "method": "Every value is calculated by DFT, and not measured, in our plane-wave PAW DFT code. Each is under its method's name: the screened hybrid HSE06; DD-r²SCAN, which is r²SCAN with a share of 1/ε∞ = 0.151 of unscreened exact exchange; the middle-range hybrid HISS; or plain r²SCAN, whose gap is too narrow. The cell has 160 sites, on r²SCAN's lattice, with a shifted 2×2×2 k-mesh and smooth cutoffs centred on 390 eV (HSE06, DD-r²SCAN, HISS and r²SCAN). Each charge's start came from a search of many sites, shapes and spins in r²SCAN and HSE06, on an earlier build. HSE06 relaxed those starts. To find two states that a downhill path joins, one charge's structure is then given the other charge and relaxed. Each method relaxed both states at those spins, and followed each along the line through the minima, with closed shells kept unpolarised. Lower electronic states were searched for at both minima's structures, and not at the other points. The points take a looser SCF tolerance than the default, which moved a test's energy by under 0.2 meV. Where the carrier leaves its orbital on the defect, the difference of the two curves is extended as a straight line. Levels have Kumagai and Oba's correction (Phys. Rev. B 89, 195205), and count from that method's own band edges. The ions beyond the cell are added, as a second vibration that a point charge displaces, to the relaxation energies, Huang–Rhys factors, light, barriers and cross-sections. Cross-sections follow Alkauskas, Yan and Van de Walle (Phys. Rev. B 90, 075202), on each method's anharmonic curves. All take HSE06's electron–phonon coupling with the bands within 26 meV of the edge, uncorrected for the cell's charge, and a point charge's Sommerfeld factor at HSE06's harmonic mean mass. That analysis is by our own code. There is no spin–orbit coupling, dispersion term, vibrational entropy or narrowing of the gap by vibrations.", "lab_check": {"result": "This kind missed most of the marks that were set before it was compared with measurements. Only its levels passed. The figures are HSE06's, mostly for Si, Ge and GaN, and no gate oxide or silicon nitride was checked.", "levels": "Passed in HSE06 and DD-r²SCAN, and missed in the other two. 55 of 57 were found, and missed by 0.13 eV on average (10% of the gap), and by up to 0.67. DD-r²SCAN's missed by 0.13, HISS's by 0.18 and r²SCAN's by 0.28. Differences within a host missed by 0.14 eV, which is 90% of their mean size, though those over 0.2 eV had the right sign in 93% of pairs. The only three in oxides (Ga₂O₃ and ZnO) were all about 0.4 eV too shallow (34 to 71% of their depth). HSE06's gaps of GaN and AlN are 8% too narrow, and the other hybrids' 5 to 16% too wide. Oxides' gaps may be further off.", "relaxation_energies": "Missed. 20 were too large by 0.17 eV on average (53% of the measured mean), as an offset and not a factor, and the other hybrids' were larger still. In GaN about 0.07 eV of that comes from how the measured ones are defined. Changes within a host were good to 28%, and those over 0.1 eV had the right sign in 96% of pairs. Ten phonon energies were 37% too low, largely as they leave out the ions beyond the cell.", "light": "Missed. All 16 energies were too low, by 0.45 eV on average (17%; DD-r²SCAN's missed by 12% and HISS's by 11%) and by up to 1.3 in ZnO, though changes over 0.2 eV within a host all had the right sign. Ten widths in GaN were within 11% on average, but their order was unreliable.", "cross_sections": "Missed badly. 30 of 44 got a value. The 16 that release under three times their relaxation energy were off by a median factor of 10, and by up to 10⁵. The other 14 were off by a median factor of about 6,000, and by up to 10¹⁰ or more, nearly all too low, as were all 7 at attractive centres.", "barriers": "Missed. The cross-sections' own had a value for only 11, which missed by 0.02 eV on average, or as much as their size. Of the 16 classical barriers on the curves, 8 were under 0.1 eV, and the rest were 0.12 to 2.3 eV. So a high barrier or a small cross-section here doesn't show that the real capture is slow."}, "known_error": "A random sample, of 69 levels of 25 defects, was repeated in HSE06 in a cell about twice as large, at one k-point. In gaps over 2 eV the levels moved by 0.3% of the gap on average, the relaxation energies by 1.5% of their mean and the barriers by 5% of theirs. In narrower gaps those were 1.3%, 7% and 27%, the last mostly in a few cases. Cross-sections typically moved under twofold, but at worst by over 10⁵ (in Ge). By the later, fuller set of those repeats, about one in nine distances between the minima, and one in seven Huang–Rhys factors, moved by 10% or more. Searching 26 crossings in all coordinates changed their barriers by about 20% of their mean, and lowered 5 by over 0.1 eV. In a small cell, VASP's HSE06 repeated 172 sums of the two relaxation energies to 0.3% of their mean in the wider gaps, and to 0.5% in the narrower. In one more it ended in another electronic state, and was 55% higher. A barrier that rests on an extended curve is rough. Searching 61 defects again, with three times the random moves, found a lower state at 7 of their 183 stable charges (4%).", "definitions": "Q is the mass-weighted distance along the straight line from the higher charge's minimum (x = 0) to the lower's (x = 1). A charge's relaxation energy is its energy at the other's structure above its own minimum. Its phonon energy is from the cell's curvature along Q about that minimum, and its Huang–Rhys factor counts the phonons in its relaxation. A barrier on the curves is the least classical energy at which the two states meet, with the carrier at its band's edge. Tunnelling or a crossing off the line can make a real activation energy far lower, and a repulsive centre's field adds to it. Marcus's is (released − λ)²/4λ, for the mean relaxation energy λ, where the two are within twofold. A capture is inverted if it releases more than the final charge's relaxation energy. Light's energies are vertical ones, between the level and that band's edge. They're given where they lie in the gap and both charges keep the carrier on the defect, and don't show that it glows. A width is at half height, for a Gaussian. It takes one vibration along the line for all those in the cell, and so is narrower than they would give wherever soft and stiff ones both take part. A cross-section is for direct capture by many phonons alone, into one final structure, and is the coefficient over √(3kT/m), with the density-of-states mass. It leaves out capture through excited or hydrogen-like states, other vibrations, Auger capture and light, so a real one can be far larger. The carrier is taken to be in its band, though many oxides trap holes by themselves. A host's atom between the sites, with an empty site beside it, has sometimes just swung aside by about 1 Å, with its bonds whole. A small v is a vacancy.", "notes_with_values_in_HSE06_unless_they_name_another_method": ["Some of these results are doubtful; see the notes after them."], "band_gap_eV": {"HSE06": 3.14, "DD-r²SCAN": 3.5, "HISS": 3.68, "r²SCAN": 2.61}, "level_above_valence_band_eV": {"HSE06": 3.11, "DD-r²SCAN": 3.19, "HISS": 3.49, "r²SCAN": 2.62}, "distance_between_the_minima_u½Å": {"HSE06": 1.4, "DD-r²SCAN": 1.47, "HISS": 1.49, "r²SCAN": 1.4}, "longest_move_of_an_atom_Å": {"HSE06": 0.24, "DD-r²SCAN": 0.25, "HISS": 0.26, "r²SCAN": 0.24}, "part_of_each_relaxation_energy_from_ions_beyond_the_cell_eV": 0.09, "states": [{"charge": 0, "net_spin_μB": 0, "structure_in_HSE06": "One As lies 0.80 Å from a 4-fold site of Si, with 3 C at 1.91 Å and 3 Si at 2.52 Å. One Cl lies on a 4-fold site of C, with 3 Si at 2.17 to 2.60 Å and 1 As at 2.75 Å. Those two atoms are 2.76 Å apart. Of the host's other atoms, these have drawn together: Si–Si from 3.08 to 2.48 Å, Si–Si from 3.08 to 2.48 Å and Si–Si from 3.08 to 2.50 Å.", "relaxation_energy_eV": {"HSE06": 0.63, "DD-r²SCAN": 0.71, "HISS": 0.78, "r²SCAN": 0.57}, "phonon_energy_meV": {"HSE06": 53, "DD-r²SCAN": 55, "HISS": 56, "r²SCAN": 52}, "Huang_Rhys_factor": {"HSE06": 11.0, "DD-r²SCAN": 12.0, "HISS": 13.0, "r²SCAN": 10.0}}, {"charge": -1, "net_spin_μB": 1, "structure_in_HSE06": "One As lies 0.78 Å from a 4-fold site of Si, with 3 C at 1.91 Å and 3 Si at 2.52 to 2.53 Å. One Cl lies on a 4-fold site of C, with 3 Si at 2.12 to 2.60 Å. Those two atoms are 2.75 Å apart. Of the host's other atoms, these have drawn together: Si–Si from 3.08 to 2.48 Å, Si–Si from 3.08 to 2.48 Å and Si–Si from 3.08 to 2.50 Å.", "relaxation_energy_eV": {"HSE06": 0.41, "DD-r²SCAN": 0.54, "HISS": 0.54, "r²SCAN": 0.42}, "phonon_energy_meV": {"HSE06": 45, "DD-r²SCAN": 48, "HISS": 49, "r²SCAN": 45}, "Huang_Rhys_factor": {"HSE06": 7.9, "DD-r²SCAN": 10.0, "HISS": 10.0, "r²SCAN": 8.0}}], "electron_capture": {"reaction": "As_Si–Cl_C(0) + e⁻ → As_Si–Cl_C(-1)", "centre": "neutral", "energy_released_eV": {"HSE06": 0.03, "DD-r²SCAN": 0.31, "HISS": 0.19, "r²SCAN": -0.02}, "barrier_rests_on_an_extended_curve_in": "DD-r²SCAN", "barrier_on_the_curves_eV": {"DD-r²SCAN": 0.04, "HISS": 0.09}, "Marcus's_barrier_eV": {"HSE06": 0.12, "DD-r²SCAN": 0.04, "HISS": 0.08, "r²SCAN": 0.13}, "absorbed_light_that_frees_the_carrier_eV": {"HSE06": 0.66, "DD-r²SCAN": 1.02, "HISS": 0.97, "r²SCAN": 0.55}, "direct_multiphonon_cross_section_at_300_K_cm²": {"HSE06": 3.5e-17, "DD-r²SCAN": 1.4e-15, "HISS": 2.1e-16, "r²SCAN": 1.2e-17}, "its_range_among_the_hybrids_in_decades": 1.6, "in_HSE06": {"coupling_eV_per_u½Å": 0.04, "coupling_taken_at": "As_Si–Cl_C(-1)", "Sommerfeld_factor_at_300_K": 1.0, "coefficient_at_300_K_cm³_per_s": 7e-10, "cross_section_cm²": {"150 K": 7.4e-18, "450 K": 8.2e-17}, "its_activation_energy_near_300_K_eV": 0.06}}, "hole_capture": {"reaction": "As_Si–Cl_C(-1) + h⁺ → As_Si–Cl_C(0)", "centre": "attractive", "energy_released_eV": {"HSE06": 3.11, "DD-r²SCAN": 3.19, "HISS": 3.49, "r²SCAN": 2.62}, "barrier_rests_on_an_extended_curve_in": "HSE06, DD-r²SCAN and r²SCAN", "barrier_on_the_curves_eV": {"HSE06": "over 2.5", "DD-r²SCAN": "over 0.5", "HISS": "not found, as the level stops moving", "r²SCAN": "over 2.5"}, "Marcus's_barrier_eV": {"HSE06": "over 2.5", "DD-r²SCAN": "over 2.5", "HISS": "over 2.5", "r²SCAN": 2.3}, "emitted_light_eV": {"HSE06": 2.49, "DD-r²SCAN": 2.48, "HISS": 2.71, "r²SCAN": 2.06}, "its_width_at_0_K_eV": {"HSE06": 0.42, "DD-r²SCAN": 0.43, "HISS": 0.47, "r²SCAN": 0.37}, "doubts_on_the_cross_section": "In HSE06 the capture releases over three times its relaxation energy, where one vibration gives far too little, and other routes usually take over. The coupling along the line is very weak, as it is where symmetry forbids it, so other vibrations, or a band just past the edge, may carry the capture. An attractive centre often captures much faster through its hydrogen-like states.", "direct_multiphonon_cross_section_at_300_K_cm²": {"HSE06": "under 1e-24", "r²SCAN": "under 1e-24"}, "in_HSE06": {"coupling_eV_per_u½Å": 0.0004, "coupling_taken_at": "As_Si–Cl_C(-1)", "Sommerfeld_factor_at_300_K": 13.0}}, "agreement_between_methods": {"the_level_lies": {"in the gap's upper half": "HSE06, DD-r²SCAN and HISS", "outside the gap": "r²SCAN"}, "the_lower_barrier_on_the_curves_is": {"the electron's": "HSE06 and r²SCAN"}, "the_electron's_capture_is": {"not inverted": "HSE06, DD-r²SCAN, HISS and r²SCAN"}, "the_hole's_capture_is": {"inverted": "HSE06, DD-r²SCAN, HISS and r²SCAN"}, "range_of_λ_among_the_hybrids_as_percent_of_its_mean": 24}, "atoms_in_HSE06": {"orbital_that_takes_the_carrier": "By Löwdin's projections at x = 0.5 and one k-point, which can make like atoms differ, it has 25% on Si1 (mostly p), and 27% on the half of the atoms that is furthest from the defect.", "bonds_and_near_distances_that_change_most_Å_from_0_to_-1": ["Si1–Cl1 2.173 → 2.403", "Si2–Cl1 2.177 → 2.118", "Si6–C6 1.864 → 1.893", "Si4–C5 1.876 → 1.905", "Si5–C7 1.868 → 1.895", "Si3–C4 1.896 → 1.871"], "columns": "atom | place at x = 0, in Å from the defect's middle | move to x = 1, in Å | moments at x = 0 and 1, in μB | Bader charges likewise", "nearest_atoms": ["As1 | 0.00 0.00 -1.38 | 0.00 0.00 0.01 | 0.00 0.00 | 0.71 0.71", "Cl1 | 0.00 0.00 1.38 | 0.00 -0.02 0.01 | 0.00 0.02 | -0.88 -0.85", "C1 | 0.00 1.91 -1.24 | 0.00 0.00 0.00 | 0.00 0.00 | -2.37 -2.38", "C2 | 1.65 -0.95 -1.24 | 0.00 0.00 0.00 | 0.00 0.00 | -2.39 -2.40", "C3 | -1.65 -0.95 -1.23 | 0.00 0.00 0.00 | 0.00 0.00 | -2.39 -2.39", "Si1 | -1.79 -1.04 2.05 | -0.20 -0.11 0.08 | 0.00 0.23 | 2.86 2.47", "Si2 | 1.79 -1.04 2.06 | -0.04 0.03 -0.02 | 0.00 0.00 | 2.86 2.88", "C4 | -1.56 -0.91 3.86 | 0.02 0.01 0.04 | 0.00 0.04 | -2.87 -2.93", "Si3 | 0.00 -1.79 4.47 | 0.01 0.01 0.00 | 0.00 0.01 | 2.85 2.86", "Si4 | -3.11 -1.80 4.49 | 0.01 0.00 -0.04 | 0.00 0.07 | 2.85 2.83", "Si5 | -4.66 -0.90 1.95 | 0.03 -0.01 0.01 | 0.00 0.07 | 2.86 2.84", "Si6 | -3.11 -3.59 1.95 | 0.01 0.04 0.01 | 0.00 0.07 | 2.86 2.84", "C5 | -3.08 -1.78 6.37 | 0.00 0.00 -0.01 | 0.00 0.01 | -2.86 -2.86", "C6 | -3.08 -5.34 1.31 | 0.00 0.01 0.00 | 0.00 0.01 | -2.86 -2.86", "C7 | -6.17 0.00 1.31 | 0.00 -0.01 0.00 | 0.00 0.01 | -2.86 -2.86"]}, "curves_in_HSE06": {"columns": "x | Q in u½Å | the cell's energy in eV above its own minimum, of As_Si–Cl_C(0) | of As_Si–Cl_C(-1). Brackets mark a point that the curve leaves out, as one charge's electrons are changing their state there or before it, and a dash one that wasn't obtained.", "points": ["-1.68 | -2.36 | 2.645 | –", "-1.30 | -1.82 | 1.436 | –", "-0.90 | -1.26 | 0.631 | (0.964)", "-0.48 | -0.67 | 0.164 | 0.542", "0.00 | 0.00 | 0.000 | 0.323", "0.25 | 0.35 | 0.040 | 0.212", "0.50 | 0.70 | 0.151 | 0.105", "0.75 | 1.05 | 0.321 | 0.028", "1.00 | 1.40 | 0.537 | 0.000", "1.57 | 2.20 | 1.133 | 0.170", "2.05 | 2.88 | 1.752 | 0.559", "3.01 | 4.22 | (3.621) | 1.883", "3.28 | 4.61 | – | 2.629"]}, "host_crystal": {"primitive_cell_Å": ["3.0779 0.0000 0.0000", "-1.5390 2.6655 0.0000", "0.0000 0.0000 10.0772"], "supercell_matrix": [[0, 4, 0], [2, -1, -1], [-5, -2, 0]], "nearest_image_Å": 12.3, "means_over_directions_in_r²SCAN": {"optical_permittivity": 6.64, "static_permittivity": 10.0, "mean_longitudinal_optical_phonon_meV": 121}, "masses_of_one_band_and_valley_in_HSE06": {"electron": {"density_of_states": 0.35, "harmonic_mean": 0.34}, "hole": {"density_of_states": 1.6, "harmonic_mean": 0.68}}}, "notes_on_the_results": {"notes_with_values_in_HSE06_unless_they_name_another_method": ["At the other charge's structure As_Si–Cl_C(0) has a lower electronic state than the one whose values are given: by 0.10 eV in DD-r²SCAN (net spin 0 μB) and 0.06 eV in r²SCAN (net spin 0 μB).", "In HSE06, DD-r²SCAN, HISS and r²SCAN part of the carrier's orbital lies far from the defect's middle, so its values may depend on the cell's size.", "In DD-r²SCAN the curves leave out one or more points at or between the minima, from where the energy or slope breaks from their trend, so barriers beyond that are less sure.", "In HISS the level stops moving along the line before it reaches the valence band. An excited state, which an extended curve may follow, or other motions could still take it there, so this doesn't show that holes are captured slowly.", "In HISS the carrier changes its orbital on the defect between the minima. The curves keep to one orbital, so barriers beyond that change are less sure.", "In r²SCAN the level lies outside the gap, so one of the two charges would give up its carrier to a band."]}, "run_times": ["HSE06 relaxation and search for lower electronic states in our DFT code, 3 runs (160 atoms): 21 to 30 s each on one H100.", "HSE06 in our DFT code: both charges' relaxations, the points of both curves, and the searches for lower electronic states (160 atoms): 176 s on one H100.", "HSE06 relaxation of the perfect supercell, and band edges in the primitive cell, in our DFT code (160 atoms): 12 s on one H200.", "HSE06 electron–phonon couplings with the band edges in our DFT code (160 atoms): 69 s on one H100.", "DD-r²SCAN in our DFT code: both charges' relaxations, the points of both curves, and the searches for lower electronic states (160 atoms): 315 s on one H100.", "DD-r²SCAN relaxation of the perfect supercell, and band edges in the primitive cell, in our DFT code (160 atoms): 15 s on one H100.", "HISS in our DFT code: both charges' relaxations, the points of both curves, and the searches for lower electronic states (160 atoms): 309 s on one H100.", "HISS relaxation of the perfect supercell, and band edges in the primitive cell, in our DFT code (160 atoms): 33 s on one H200.", "r²SCAN in our DFT code: both charges' relaxations, the points of both curves, and the searches for lower electronic states (160 atoms): 1,045 s on 32 vCPUs (AMD EPYC 9755).", "r²SCAN relaxation of the perfect supercell, and band edges in the primitive cell, in our DFT code (160 atoms): 17 s on 32 vCPUs (AMD EPYC)."]}